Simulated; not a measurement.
{"molecule": "Te(vinyl)2", "what": "The cross section and rate for the ionisation of divinyltellurium by electrons, with its polarisability, in the gas", "formula": "C4H6Te", "ligands": {"vinyl": "vinyl"}, "about": "Each species is calculated as one molecule in vacuum, in its lowest form found. Molecules are chosen to fill series, and some have never been made.", "series": ["The ions of M(vinyl)2, in the gas", "The ions of Te(vinyl)X, in the gas", "The ions of TeX2, in the gas", "The ions of TeH₂₋ₙ(vinyl)ₙ, in the gas", "The ions of TeMe₂₋ₙ(vinyl)ₙ, in the gas", "The ions of Te(vinyl)₂₋ₙClₙ, in the gas"], "method": {"structure": "The lowest form found of the neutral, a singlet, from starts that the learned potential OrbMol-v2 proposed. It was relaxed in ωB97X-D3(BJ), in PySCF.", "cross_section": "The binary-encounter-Bethe (BEB) model of Kim and Rudd (Phys. Rev. A 50, 3954), a formula with no fitted constant, on the binding and kinetic energies of Hartree–Fock orbitals from PySCF 2.15.1. Those are in def2-TZVP. The level with the largest share (94%) of the orbital that ωB97X-D3(BJ)'s ion lacks is moved to ωB97M-V's vertical ionisation energy, as is any that lies above that, and the others keep Hartree–Fock's energies, which are often too deep. The rates depend strongly on those levels, so they're rougher than the peak. It's the total over all the ions that a collision gives, but leaves out excitation followed by autoionisation. Orbitals of like energies are listed together. Atoms beyond Ne have that basis uncontracted, and SBKJC core potentials, after Huo and Kim (Chem. Phys. Lett. 319, 576). Ionisation from those cores is left out.", "on_G₀W₀'s_levels": "The same sum, on ωB97X-D3(BJ)'s orbitals in that basis, with their binding energies from PySCF's G₀W₀ (density-fitted, by analytic continuation), and with no level moved. Each estimates a band of the photoelectron spectrum, without spin–orbit coupling, though beyond about 20 eV a real band often breaks up into satellites. Levels that DFT puts deeper than 40 eV only keep DFT's energies, and are marked so. A level's make-up is Löwdin's, in the free atoms' orbitals.", "dipole_and_polarisability": "ωB97M-V without its VV10 term, in PySCF, with all electrons in x2c-TZVPPall and diffuse functions. The polarisability is the electronic part alone, from the dipole in small static fields."}, "checks_against_measurements": ["On 13 measured peak cross sections of main-group molecules (etchants, CO2 and halides of Si, Ga, Ge and Sn), BEB on Hartree–Fock's levels is off by a mean of 1.54 Å² (20.6%), and it misses the limits that were set beforehand (20% in values, 50% in their differences, and 85% of those with the right sign). Its mean signed error is -9.8%, and its largest is 3.71 Å². Its differences between related molecules are 38% off, and 10 of the 11 that are clearly not zero have the right sign. On those 13, BEB on G₀W₀'s levels is off by 22.7%, and misses the limits too. On 7 more (alcohols, oxides of nitrogen and C2H2), which are too few to judge, the two are off by 12.5% and 20.6%, or 16.1% and 19.5% with a rough value for SiMe4.", "The rates, and the cross sections away from the peak, aren't checked.", "On 240 measured photoelectron bands up to 20 eV, of 50 small closed-shell molecules with no metal (matched in order), G₀W₀ is off by a mean of 0.24 eV (1.6%) and at most 1.0 eV, which passes the limit of 3% that was set beforehand. On 58 measured first bands of closed shells, many with heavy atoms, G₀W₀ is off by a mean of 0.15 eV (1.3%) and at most 0.5 eV, which passes the limit of 3% that was set beforehand. Radicals' aren't checked.", "On 16 measured polarisabilities (of hydrides, halides, three metallocenes and OsO4), ωB97M-V is off by a mean of 0.31 Å³ (3.6%), which passes the limit of 6% that was set beforehand, as do its trends. It had no case like this one, so this counts as unchecked."], "vertical_ionisation_energy_eV": {"ωB97M-V": 7.76, "PBE0-D3(BJ)": 7.68, "r²SCAN-D4": 7.63, "B2GP-PLYP-D3(BJ)": 7.73, "CCSD(T)": 7.83}, "Hartree–Fock_orbitals_[binding_eV,kinetic_eV,electrons]": [[7.7, 16.2, 2, "moved to the ionisation energy"], [10.4, 25.1, 2], [11.3, 23.2, 4], [12.2, 26.7, 2], [15.4, 28.8, 2], [15.8, 31.8, 2], [17.0, 29.6, 2], [17.4, 27.5, 2], [19.7, 26.5, 2], [21.4, 32.8, 2], [23.2, 23.3, 2], [28.5, 39.6, 4], [306.0, 435.9, 8]], "BEB_cross_section_Å²": {"8 eV": 0.0849, "10 eV": 0.811, "12 eV": 1.83, "15 eV": 3.9, "20 eV": 7.03, "30 eV": 11.4, "50 eV": 14.5, "70 eV": 14.8, "100 eV": 13.9, "200 eV": 10.6, "500 eV": 6.03, "1000 eV": 3.61}, "its_peak": {"eV": 64, "Å²": 14.8}, "BEB_rate_coefficient_for_Maxwellian_electrons_m³_per_s": {"kT = 2 eV": {"value": 1e-15, "with_the_methods'_highest_and_lowest_ionisation_energies": [9.7e-16, 1.1e-15]}, "kT = 3 eV": {"value": 5.8e-15, "with_the_methods'_highest_and_lowest_ionisation_energies": [5.7e-15, 6.1e-15]}, "kT = 5 eV": {"value": 2.9e-14, "with_the_methods'_highest_and_lowest_ionisation_energies": [2.8e-14, 3e-14]}, "kT = 10 eV": {"value": 1.2e-13, "with_the_methods'_highest_and_lowest_ionisation_energies": [1.2e-13, 1.2e-13]}}, "on_G₀W₀'s_levels": {"G₀W₀_levels_[binding_eV,kinetic_eV,electrons,make-up]": [[7.7, 16.9, 2, "79% Te 5p, 20% C 2p"], [10.2, 25.7, 2, "58% C 2p, 27% Te 5p"], [10.9, 25.5, 4, "71% C 2p"], [11.6, 26.7, 2, "58% C 2p, 20% H 1s"], [14.2, 30.0, 2, "56% C 2p, 32% H 1s"], [14.5, 32.7, 2, "66% C 2p, 24% H 1s"], [15.5, 29.3, 2, "63% C 2p, 25% H 1s"], [16.0, 27.4, 2, "68% C 2p, 24% H 1s"], [17.8, 29.1, 2, "39% C 2p, 26% H 1s"], [19.2, 33.5, 2, "32% C 2s, 31% H 1s"], [20.4, 22.9, 2, "39% Te 5s, 31% C 2p"], [24.3, 42.0, 2, "66% C 2s"], [24.7, 36.7, 2, "62% C 2s"], [279.9, 435.4, 8, "99% C 1s", "DFT's"]], "BEB_cross_section_Å²": {"8 eV": 0.108, "10 eV": 0.833, "12 eV": 2.02, "15 eV": 4.25, "20 eV": 7.83, "30 eV": 12.7, "50 eV": 15.9, "70 eV": 16.2, "100 eV": 15.2, "200 eV": 11.5, "500 eV": 6.51, "1000 eV": 3.89}, "its_peak": {"eV": 63, "Å²": 16.2}, "BEB_rate_coefficient_for_Maxwellian_electrons_m³_per_s": {"kT = 2 eV": 1.1e-15, "kT = 3 eV": 6.4e-15, "kT = 5 eV": 3.2e-14, "kT = 10 eV": 1.4e-13}, "agreement": "Its first level, at 7.69 eV, is 1% below ωB97M-V's vertical ionisation energy. Its peak is 10% above that on Hartree–Fock's levels, and its rate at kT = 3 eV is 9% above theirs."}, "in_ωB97M-V": {"dipole_moment_D": 0.84, "mean_polarisability_Å³": 13.9}, "atoms_in_ωB97X-D3(BJ)_Å": "Te 0.000 0.000 0.000; C 2.908 -0.182 0.780; C 1.667 -0.420 1.180; H 3.123 0.318 -0.158; H 3.759 -0.486 1.384; H 1.463 -0.910 2.127; C -0.488 1.533 2.590; C -1.030 1.046 1.483; H -1.099 2.045 3.328; H 0.572 1.447 2.802; H -2.093 1.156 1.289", "run_times": ["ωB97X-D3(BJ) relaxations of a neutral species, with its vibrations, and its single points in four functionals and with spin–orbit coupling, and its ions at that structure, its Hartree–Fock orbitals and its dipole in small fields, in PySCF (11 atoms): 377 s on 8 vCPUs (AMD EPYC).", "ωB97X-D3(BJ) single points of a neutral and its cation, with the neutral's Hartree–Fock orbitals and G0W0 levels, in PySCF (11 atoms): 59 s on 4 vCPUs (AMD EPYC)."]}